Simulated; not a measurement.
{"formula": "FeCo3N", "space_group": "Pm-3m", "property": "band gap", "method": {"name": "HSE06, without phonons or spin–orbit coupling", "program": "dft", "known_error": "In our tests HSE06 left no gap in two magnets that are measured to have one of about 1 eV or more."}, "notes": ["The calculation keeps the crystal's symmetry, so it could miss a gap that needs orbitals or charges to order, or atoms to pair.", "The remaining notes are on the crystal's structure and ground state.", "r²SCAN can give a metal moments that are too large, or that the real one lacks, and can choose the wrong order.", "r²SCAN puts the magnetic metals Cr, Fe and Co too low in energy beside many of their compounds, so this crystal's energy above the hull may be too high."], "caution": "Some of these results are doubtful; see the notes after them.", "values": {"band_gap_eV": 0.0}, "structure": {"cell": {"a": 3.717}, "sites": [["Fe", "1a", 0, 0, 0], ["Co", "3c", 0, 0.5, 0.5], ["N", "1b", 0.5, 0.5, 0.5]], "relaxed_in": "r²SCAN", "starting_structure": "a calculated one from the Alexandria database"}, "ground_state": {"method": "r²SCAN", "program": "dft", "energy_above_hull_meV_per_atom": 84, "band_gap_eV": 0.0, "magnetic_order": "ferromagnetic"}, "notes_on_the_results": {"notes": ["It isn't counted as a half-metal in HSE06: the minority spin has a gap of 0.12 eV, but the Fermi level lies at or beyond its upper edge.", "HSE06's state is the lower of two that were found with the d or f orbitals filled differently, by 24 meV per atom."]}, "run_times": {"this_property": ["HSE06 single point with band energies, 2 runs (5 atoms, 7×7×7 k-mesh, bands at 8 k-points, spin-polarised): 13 s to 1.8 min each on 16 vCPUs.", "PBEsol+U single point (5 atoms, 54 k-points, spin-polarised): 4 s on 4 vCPUs (Intel Xeon).", "PBEsol+U search for the lowest filling of the orbitals (5 atoms, 54 k-points, spin-polarised, light settings): 2.3 min on 4 vCPUs (Intel Xeon).", "PBEsol+U single point (5 atoms, 54 k-points, spin-polarised): 7 s on 4 vCPUs (Intel Xeon).", "Together these used 43 vCPU-minutes."]}}